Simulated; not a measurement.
{"formula": "Sc5Ga3", "space_group": "P6_3/mcm", "property": "relaxed structure and ground state", "method": {"name": "revPBE", "program": "dft", "in_general": "The crystal is relaxed with density functional theory in a plane-wave PAW code, using revPBE, a GGA functional, with spin. DFT starts from a learned potential's guess (PET-MAD or PET-OMat) where that lies near the starting structure, and from the starting structure too where the guess goes far. A few collinear magnetic orders are tried wherever a moment survives, and the relaxation keeps the starting symmetry unless such an order lowers it. All this is at 0 K, for perfectly ordered crystals, without zero-point energy, spin–orbit coupling, a Hubbard U or long-range dispersion forces."}, "structure": {"cell": {"a": 8.169, "c": 6.001}, "sites": [["Sc", "4d", "1/3", "2/3", 0], ["Sc", "6g", 0.2427, 0, 0.25], ["Ga", "6g", 0.6014, 0, 0.25]], "relaxed_in": "revPBE", "starting_structure": "a calculated one from the Materials Project", "before_relaxation": {"space_group": "P6_3/mcm", "cell": {"a": 8.092, "c": 5.948}, "sites": [["Sc", "4d", "1/3", "2/3", 0], ["Sc", "6g", 0.2447, 0, 0.25], ["Ga", "6g", 0.603, 0, 0.25]]}}, "values": {"volume_Å3_per_atom": 21.68, "density_g_per_cm3": 4.16, "formation_energy_eV_per_atom": -0.514, "band_gap_eV": 0.0, "magnetic_order": "none"}, "notes_on_the_results": {"notes": ["Relaxed Sc₅Ga₃: space group P6_3/mcm, 16 atoms in the primitive cell, 21.68 Å³ per atom, 4.16 g/cm³", "Neighbours: Sc1 has 6 Ga at 2.92 Å and 8 Sc (2 at 3.00 and 6 at 3.50 Å). Sc2 has 5 Ga (2 at 2.84, 1 at 2.93 and 2 at 3.26 Å) and 10 Sc (2 at 3.43, 4 at 3.50 and 4 at 3.60 Å). Ga has 9 Sc at 2.84 to 3.26 Å. The shortest Ga–Ga distance is 3.43 Å.", "Formation energy: −0.514 eV per atom, from hcp Sc (space group P6_3/mmc, ferromagnetic in revPBE, unlike the real metal) and α-Ga (space group Cmce).", "Magnetism: no moments. No lower state came from starting with parallel or opposed spins.", "Band gap (revPBE): none, so it is a metal. The density of states at the Fermi level, averaged over about 0.1 eV, is 1.27 per eV per atom."]}, "run_times": {"this_calculation": ["The learned potential PET-MAD, first guess at the structure, which DFT may not use (16 atoms): 12 s on 4 vCPUs (Intel Xeon).", "revPBE single point, 11 runs (16 atoms): from 12 s (150 k-points, light settings) to 45 s (150 k-points, spin-polarised, light settings) on 4 vCPUs, summing to 4.7 min.", "revPBE single point, 7 runs (spin-polarised, light settings): from 13 s (16 atoms, 150 k-points) to 97 s (32 atoms, 108 k-points) on 16 vCPUs, summing to 5.2 min.", "revPBE relaxation (16 atoms, 150 k-points, 6 steps): 11 s on 16 vCPUs (Intel Xeon).", "revPBE single point with band energies (16 atoms, 175 k-points, bands at 78 k-points): 7 s on 16 vCPUs (AMD EPYC).", "Together these used 1.8 vCPU-hours."]}}